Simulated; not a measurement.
{"formula": "Y0.875Gd0.125TiO3", "space_group": "Pnma", "property": "random alloy", "of": {"alloy": "Y1-xGdxTiO3", "x": 0.125}, "method": {"name": "r²SCAN+U (U = 1.4 eV on Ti) on a special quasirandom cell of 80 atoms, at 0 K and without the entropy of mixing; the gap is HSE06's without spin–orbit coupling, from that cell's highest filled level to its lowest empty one", "program": "The DFT code, and icet 4.0 for the arrangement", "known_error": "In our tests on seven magnetic oxides of Ti or V, HSE06's gap was 0.9 to 2.2 eV wider than the measured one."}, "notes": ["The gap is that of one small arrangement, whose outermost levels may lie on a few atoms, so it can differ in a larger cell.", "In our tests two codes' mixing energies differed by up to 1.3 meV per atom, which here would be 0.06 eV in the interaction parameter.", "HSE06 can hold up the moments of an open d shell, and open a false gap in a compound that is really a metal, or make a real gap far too wide.", "r²SCAN+U can choose the wrong magnetic order for an end member, or give one to a crystal that really has none.", "The cell holds only 2 Gd atoms, so it is a rough stand-in for a random alloy."], "caution": "Some of these results are doubtful; see the notes after them.", "structure": {"cell": {"a": 5.728, "b": 7.619, "c": 5.339}, "sites": [[{"Y": 0.875, "Gd": 0.125}, "4c", 0.0748, 0.25, 0.4769], ["Ti", "4a", 0, 0, 0], ["O", "4c", 0.4564, 0.25, 0.6238], ["O", "8d", 0.1898, 0.5581, 0.6906]], "relaxed_in": "r²SCAN+U", "starting_structure": "one between the relaxed YTiO3 and GdTiO3, both begun in the structure of YTiO3, which is a measured one from the Crystallography Open Database"}, "values": {"band_gap_eV": 2.15, "mixing_energy_meV_per_atom": 0.3, "interaction_parameter_eV_per_shared_site": 0.012, "formation_energy_eV_per_atom": -3.589, "net_spin_moment_μB_per_atom": 0.03, "mean_sizes_of_spin_moments_in_atomic_spheres_μB": {"Gd": 6.82, "Ti": 0.68}, "density_g_per_cm3": 5.51, "volume_Å3_per_atom": 11.65, "volume_above_vegards_law_percent": 0.0}, "ground_state": {"method": "r²SCAN+U", "program": "dft", "energy_above_hull_meV_per_atom": 0}, "notes_on_the_results": {"notes": ["The cell's spins were started in the ferrimagnetic order that was found for GdTiO3, but any on Y as they lie in YTiO3, with its ions' orbitals filled as in the end members. No other start was tried, so a lower state may exist, and a real alloy's spins may be disordered. The mixing energy is taken from each end member's own lowest state, which for YTiO3 is ferromagnetic.", "Of its spins, 2 of the 2 on Gd ended against the net moment, and none had turned over.", "A U can give moments to a compound with one d electron that really has none, as it does the metal SrVO₃, and VO₂, whose ions really pair. An end member here has similarly small moments, so the alloy's values may share that doubt.", "The structure is the supercell's average, in YTiO3's symmetry, and the atoms lie up to 0.03 Å from its sites. A learned potential took the relaxation's first steps, and DFT finished it.", "The formation energy is relative to hcp Y (ferromagnetic in r²SCAN, unlike the real metal; the moments lower that metal by about 40 meV per Y atom), ferromagnetic hcp Gd, Ti's fitted energy and O₂'s fitted energy."]}, "run_times": {"this_property": ["r²SCAN+U single point, 13 runs (spin-polarised): from 8 s (20 atoms, 36 k-points) to 36 s (20 atoms, 180 k-points) on 16 vCPUs, summing to 4.3 min.", "r²SCAN+U single point, 18 runs: from 7 s (20 atoms, 24 k-points, spin-polarised, light settings) to 7.1 min (40 atoms, 100 k-points, spin-polarised) on 4 vCPUs, summing to 15 min.", "r²SCAN+U search for the lowest filling of the orbitals, 4 runs (20 atoms, 18 k-points, spin-polarised, light settings): 13 s to 2.2 min each on 4 vCPUs, summing to 4.0 min.", "r²SCAN+U relaxation (20 atoms, 90 k-points, spin-polarised, 8 steps): 5 s on one H100 GPU.", "r²SCAN+U single point with band energies, 2 runs (20 atoms, 200 k-points, spin-polarised): 33 s (bands at 15 k-points) and 73 s (bands at 72 k-points) on 4 vCPUs.", "r²SCAN+U single point with band energies (20 atoms, 200 k-points, bands at 10 k-points, spin-polarised): 16 s on 16 vCPUs (Intel Xeon).", "The learned potential PET-OMat, first guess at the structure, which DFT may not use (20 atoms): 11 s on 4 vCPUs (AMD EPYC).", "r²SCAN+U single point, 26 runs (20 atoms, spin-polarised): from 13 s to 34 s (both of those: 36 k-points, light settings) on 4 vCPUs, summing to 9.7 min.", "r²SCAN+U single point, 20 runs (spin-polarised): from 9 s (20 atoms, 36 k-points, light settings) to 4.8 min (80 atoms, 48 k-points) on 16 vCPUs (AMD EPYC), summing to 9.2 min.", "r²SCAN+U relaxation, 3 runs (spin-polarised): from 14 s (20 atoms, 36 k-points, 6 steps) to 5.6 min (80 atoms, 3×3×3 k-mesh, 7 steps) on 16 vCPUs (AMD EPYC), summing to 6.4 min.", "r²SCAN+U single point with band energies, 6 runs (spin-polarised): from 14 s (20 atoms, 180 k-points, bands at 10 k-points) to 6.2 min (80 atoms, 48 k-points, bands at 37 k-points) on 16 vCPUs (AMD EPYC), summing to 18 min.", "The learned potential PET-OMat, relaxations of the shaken end members, with the choice of their supercell (80 atoms): 48 s on 4 vCPUs (AMD EPYC).", "icet and the learned potential PET-OMat, search for a special quasirandom structure, and its relaxation to start DFT from (80 atoms): 42 s on 4 vCPUs (AMD EPYC).", "HSE06 single point with band energies (80 atoms, 8 k-points, bands at 2 k-points, spin-polarised): 4.1 min on 32 vCPUs (AMD EPYC).", "Together these used 15 vCPU-hours and 5 s of an H100.", "Its runs, timed or not, include those on its pure end members."]}}